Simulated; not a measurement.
{"material": "amorphous SiO₂/largely crystalline HfO₂ with an oxide layer of 75% Be and 25% Ce", "family": "dipole layers between amorphous silica and largely crystalline hafnia", "design": {"dopant": "Be", "codopant": "Ce", "share": 25}, "added_cations_1e14_per_cm2": {"Be": 5.44, "Ce": 1.81}, "method": "Learned potentials made this structure. NEP89 quenched the two films, and PET-MAD relaxed them, and then, with every mass set to 25 u, melted the middle of the stack at 5000 K, held it at 3200 K for 4.5 ps, cooled it to 1400 K in 9 ps and then to 100 K, and relaxed it. r²SCAN at 500 eV (PAW, Γ point, dipole correction) then relaxed it for up to 12 steps, towards 0.12 eV/Å. Atoms tagged 0 stayed where the potentials put them, and those tagged 2 moved as one body. The undoped stacks' and crystalline oxides' values were calculated beforehand in the DFT code, with the same PAW files. A threshold shift is the vacuum step of a blank, which is the same stack with a layer of HfO₂, less this stack's.", "check_against_measurements": "This method missed its check: for six elements, differences between mean shifts were 0.32 V off, where 0.25 was allowed and predicting no change gives 0.44. That supports a large change's direction, and not its size. The other quantities are unchecked. No measured shift was compared for Be. No measured shift was compared for Ce.", "limits": "There is no silicon channel, gate metal or fixed charge, and the layer was put at the interface by hand. The potentials have no explicit long-range electrostatics. PET-MAD's energies favour large dipoles more than r²SCAN's do, so it probably exaggerates differences between layers. The slab's free faces can set its gap. The melt's height is fixed by an assumed volume for each oxide, which the added thickness mostly repeats.", "note": "This is one small glass. Its step scatters from glass to glass by 0.6 to 1.2 V, depending on the layer, so only the mean of many is a prediction. A state's shares are as the DFT code divides it among the atoms, and another division would give other shares.", "zero_of_the_shifts": "The blank only adds HfO₂ to HfO₂, which should shift nothing, yet its vacuum step lies 0.26 ± 0.05 V from that of the stack with no layer, for an unknown cause. So the zero of these shifts is unsure by about that much, and those from the blank were mostly more negative than the measured ones. This layer's mean shift is negative from the blank and positive from the stack with no layer, so the calculation doesn't show which way it moves a threshold.", "threshold_shift_of_all_cells_V": {"mean": -0.1, "standard_error": 0.067, "cells": 124, "mean_from_the_stack_with_no_layer": 0.153}, "r2SCAN": {"vacuum_step_hafnia_less_silica_eV": -1.928, "slab_gap_eV": 1.542, "highest_filled_state_shares": {"Si": 0.0, "O": 0.94, "Hf": 0.05, "Be": 0.0, "Ce": 0.01}, "lowest_empty_state_shares": {"Si": 0.0, "O": 0.04, "Hf": 0.0, "Be": 0.0, "Ce": 0.96}, "threshold_shift_V": -0.094, "largest_force_left_eV_per_angstrom": 0.099, "dopants": {"Be": {"effective_coordination_number": 3.16, "oxygen_bond_angstrom": 1.573, "share_of_its_oxygens_on_Si": 0.5, "share_of_its_oxygens_on_Hf": 0.5}, "Ce": {"effective_coordination_number": 4.15, "oxygen_bond_angstrom": 2.211, "share_of_its_oxygens_on_Si": 0.33, "share_of_its_oxygens_on_Hf": 0.58}}, "Si_O_Si_bridges": 38, "oxygens_on_one_Si": 20, "O_O_bonds": 0}, "structure_from_the_learned_potentials": {"cell_angstrom": [10.5, 10.5, 28.0], "elements": "Si O Si O Si O Si Si O O O Si O Si O O O Si O O O O Si O Si O O O O Si O O O O O O Si Si Si Si Si O O O O O Si O O O O O O O O O Si O O O Si Si O O O Si O Si O O Si Si O O Hf Hf O O Hf O Hf O O O O Hf Hf O Hf O Hf O O Hf O O O O O Hf O Hf O O O O Hf O O O O Hf O O Hf O O Hf Hf O O Hf O Hf Hf O Hf O O O Hf O O O Hf O O O O O O Hf Hf O Be O Be O Be O Be Be O Be Ce O O O Ce O O O", "tags": "010100001111110111111101100110010010111010000111100000100001010011010010121221122121122112221112211121211111221211112211122212121221221222121222111111111111111111", "positions_angstrom": [[3.743, 9.258, 7.256], [5.461, 4.628, 9.907], [0.996, 9.025, 6.414], [0.962, 2.144, 11.041], [5.669, 6.847, 7.422], [3.729, 0.395, 7.469], [1.188, 6.043, 6.095], [9.689, 3.949, 5.864], [8.452, 8.361, 16.729], [6.394, 8.471, 14.945], [9.008, 4.7, 12.894], [8.707, 1.397, 9.339], [2.106, 7.852, 10.651], [1.378, 3.712, 10.819], [6.398, 7.084, 8.847], [8.02, 0.582, 16.653], [5.071, 2.508, 11.195], [8.367, 4.988, 14.377], [0.344, 4.463, 9.798], [8.837, 0.307, 10.573], [4.341, 2.849, 13.896], [8.59, 1.822, 13.743], [3.985, 4.706, 6.216], [7.796, 9.144, 12.556], [1.672, 0.76, 11.536], [5.349, 4.508, 5.291], [6.988, 3.467, 7.124], [8.541, 2.739, 10.247], [4.31, 6.355, 11.358], [10.188, 5.199, 8.529], [9.614, 4.097, 7.491], [1.051, 0.032, 12.82], [8.946, 6.193, 8.814], [3.477, 3.138, 6.455], [1.235, 4.493, 12.203], [4.702, 2.614, 8.537], [4.519, 1.851, 12.592], [7.358, 7.562, 15.804], [4.462, 3.364, 9.931], [4.295, 1.884, 7.152], [5.7, 5.553, 11.224], [2.595, 9.152, 6.107], [4.532, 5.652, 7.467], [8.241, 4.316, 5.158], [0.747, 9.041, 8.025], [2.901, 3.704, 10.205], [3.323, 7.597, 11.771], [8.177, 8.459, 9.901], [8.184, 6.663, 14.581], [8.18, 1.117, 6.12], [0.695, 7.567, 5.748], [9.844, 1.242, 8.129], [0.072, 10.287, 5.926], [0.232, 5.026, 5.277], [1.706, 10.355, 10.171], [2.716, 5.594, 5.691], [6.854, 4.629, 5.973], [5.634, 1.477, 6.34], [7.288, 1.22, 8.531], [5.836, 0.925, 12.916], [9.772, 1.103, 6.478], [8.68, 9.306, 11.165], [5.046, 8.304, 6.919], [3.22, 8.6, 8.649], [7.189, 6.262, 11.024], [7.758, 6.936, 9.649], [6.85, 6.189, 6.483], [1.83, 8.927, 9.409], [0.929, 5.877, 7.706], [10.278, 2.436, 5.68], [3.511, 5.24, 15.882], [7.044, 1.832, 7.035], [6.834, 6.421, 16.83], [2.994, 3.106, 20.829], [2.092, 10.23, 14.564], [1.746, 6.598, 22.415], [5.849, 4.853, 22.839], [3.167, 1.134, 12.119], [8.349, 10.309, 18.484], [0.599, 4.849, 22.842], [1.746, 3.101, 22.415], [3.985, 9.889, 14.357], [8.244, 3.1, 20.83], [4.712, 5.311, 14.862], [9.37, 1.501, 19.182], [9.658, 8.348, 21.311], [6.996, 3.101, 22.416], [0.082, 8.973, 14.906], [8.515, 2.234, 15.774], [0.601, 8.349, 22.836], [4.408, 8.353, 21.311], [5.523, 10.102, 21.026], [1.62, 4.714, 18.384], [3.0, 3.121, 18.599], [5.956, 4.599, 12.493], [0.601, 1.351, 22.838], [8.243, 6.604, 20.829], [4.28, 1.636, 19.136], [10.106, 6.534, 17.275], [2.537, 6.528, 18.831], [3.042, 4.854, 22.788], [8.391, 6.768, 18.586], [0.272, 6.597, 21.026], [4.13, 4.936, 19.234], [1.484, 8.118, 18.537], [4.098, 7.942, 19.146], [5.502, 6.524, 18.441], [6.795, 7.959, 18.89], [0.274, 3.101, 21.025], [2.992, 10.1, 20.828], [7.38, 3.245, 17.001], [9.658, 4.849, 21.312], [9.302, 4.657, 18.91], [2.336, 1.509, 15.221], [5.585, 9.456, 13.37], [2.023, 9.352, 16.427], [8.293, 1.354, 22.787], [1.745, 10.099, 22.413], [9.589, 8.066, 13.51], [4.828, 10.224, 17.658], [1.677, 1.681, 18.441], [9.659, 1.351, 21.312], [5.85, 1.351, 22.841], [6.994, 6.602, 22.414], [10.458, 4.553, 17.231], [3.043, 8.351, 22.786], [0.15, 8.574, 16.984], [3.042, 1.353, 22.781], [3.429, 3.63, 16.495], [8.29, 4.852, 22.784], [4.408, 4.852, 21.312], [10.313, 10.368, 17.687], [8.294, 8.352, 22.788], [8.242, 10.102, 20.83], [7.55, 3.225, 18.894], [5.522, 3.101, 21.027], [2.993, 6.601, 20.829], [5.851, 8.354, 22.838], [0.225, 6.455, 13.561], [0.27, 10.1, 21.026], [10.193, 2.528, 16.926], [4.41, 1.351, 21.31], [6.996, 10.101, 22.416], [5.522, 6.603, 21.024], [1.761, 6.407, 13.998], [10.039, 8.58, 11.677], [0.012, 5.137, 12.771], [4.466, 8.77, 11.911], [3.352, 2.601, 15.166], [9.395, 8.418, 19.162], [0.118, 1.429, 18.059], [5.456, 0.846, 18.464], [2.645, 7.354, 13.209], [5.502, 4.327, 13.999], [7.688, 2.753, 12.23], [6.797, 5.115, 19.077], [9.41, 4.431, 15.474], [7.104, 3.971, 14.485], [2.948, 10.027, 18.293], [2.023, 5.592, 15.324], [3.772, 6.298, 17.142], [6.828, 1.252, 18.949]]}, "structure_after_r2SCAN": {"cell_angstrom": [10.5, 10.5, 28.0], "elements": "Si O Si O Si O Si Si O O O Si O Si O O O Si O O O O Si O Si O O O O Si O O O O O O Si Si Si Si Si O O O O O Si O O O O O O O O O Si O O O Si Si O O O Si O Si O O Si Si O O Hf Hf O O Hf O Hf O O O O Hf Hf O Hf O Hf O O Hf O O O O O Hf O Hf O O O O Hf O O O O Hf O O Hf O O Hf Hf O O Hf O Hf Hf O Hf O O O Hf O O O Hf O O O O O O Hf Hf O Be O Be O Be O Be Be O Be Ce O O O Ce O O O", "tags": "010100001111110111111101100110010010111010000111100000100001010011010010121221122121122112221112211121211111221211112211122212121221221222121222111111111111111111", "positions_angstrom": [[3.743, 9.258, 7.256], [5.544, 4.679, 9.828], [0.996, 9.025, 6.414], [1.038, 2.204, 10.915], [5.669, 6.847, 7.422], [3.729, 0.395, 7.469], [1.188, 6.043, 6.095], [9.689, 3.949, 5.864], [8.517, 8.414, 16.383], [6.326, 8.461, 14.761], [9.035, 4.745, 12.662], [8.712, 1.448, 9.294], [2.067, 7.855, 10.614], [1.449, 3.775, 10.776], [6.398, 7.084, 8.847], [8.047, 0.69, 16.391], [5.132, 2.573, 11.118], [8.389, 5.052, 14.133], [0.366, 4.529, 9.817], [8.792, 0.418, 10.571], [4.456, 2.859, 13.788], [8.657, 1.911, 13.537], [3.985, 4.706, 6.216], [7.808, 9.178, 12.45], [1.724, 0.823, 11.425], [5.349, 4.508, 5.291], [6.988, 3.467, 7.124], [8.59, 2.844, 10.11], [4.329, 6.401, 11.25], [10.188, 5.199, 8.529], [9.614, 4.097, 7.491], [1.073, 0.135, 12.709], [8.946, 6.193, 8.814], [3.477, 3.138, 6.455], [1.316, 4.498, 12.196], [4.702, 2.614, 8.537], [4.589, 1.859, 12.484], [7.378, 7.597, 15.551], [4.509, 3.445, 9.879], [4.295, 1.884, 7.152], [5.736, 5.634, 11.133], [2.595, 9.152, 6.107], [4.532, 5.652, 7.467], [8.241, 4.316, 5.158], [0.747, 9.041, 8.025], [2.962, 3.822, 10.154], [3.34, 7.637, 11.672], [8.191, 8.542, 9.793], [8.168, 6.711, 14.304], [8.18, 1.117, 6.12], [0.695, 7.567, 5.748], [9.844, 1.242, 8.129], [0.072, 10.287, 5.926], [0.232, 5.026, 5.277], [1.745, 10.385, 10.096], [2.716, 5.594, 5.691], [6.854, 4.629, 5.973], [5.634, 1.477, 6.34], [7.288, 1.22, 8.531], [5.92, 0.938, 12.741], [9.772, 1.103, 6.478], [8.684, 9.382, 11.068], [5.046, 8.304, 6.919], [3.22, 8.6, 8.649], [7.216, 6.377, 11.011], [7.782, 7.0, 9.61], [6.85, 6.189, 6.483], [1.821, 8.936, 9.38], [0.929, 5.877, 7.706], [10.278, 2.436, 5.68], [3.542, 5.315, 15.669], [7.044, 1.832, 7.035], [6.907, 6.454, 16.595], [3.038, 3.242, 20.559], [2.157, 10.308, 14.41], [1.789, 6.734, 22.145], [5.892, 4.988, 22.569], [3.226, 1.185, 11.994], [8.384, 10.456, 18.23], [0.643, 4.984, 22.572], [1.79, 3.236, 22.145], [4.044, 9.997, 14.157], [8.287, 3.235, 20.559], [4.738, 5.362, 14.65], [9.417, 1.632, 18.924], [9.701, 8.484, 21.041], [7.039, 3.236, 22.146], [0.178, 9.042, 14.709], [8.55, 2.353, 15.547], [0.645, 8.484, 22.566], [4.452, 8.488, 21.041], [5.566, 10.238, 20.756], [1.666, 4.838, 18.16], [3.03, 3.251, 18.376], [5.988, 4.656, 12.376], [0.645, 1.486, 22.568], [8.286, 6.739, 20.559], [4.328, 1.769, 18.871], [10.19, 6.641, 17.066], [2.567, 6.666, 18.574], [3.086, 4.99, 22.517], [8.44, 6.862, 18.332], [0.315, 6.732, 20.756], [4.166, 5.071, 18.976], [1.526, 8.271, 18.356], [4.143, 8.072, 18.877], [5.541, 6.647, 18.176], [6.85, 8.078, 18.582], [0.317, 3.236, 20.755], [3.036, 10.235, 20.558], [7.4, 3.355, 16.765], [9.702, 4.984, 21.042], [9.332, 4.765, 18.626], [2.428, 1.568, 15.117], [5.623, 9.478, 13.186], [2.095, 9.38, 16.232], [8.336, 1.49, 22.517], [1.788, 10.234, 22.142], [9.641, 8.139, 13.365], [4.854, 10.381, 17.368], [1.712, 1.81, 18.211], [9.702, 1.487, 21.041], [5.894, 1.486, 22.571], [7.038, 6.737, 22.144], [10.535, 4.671, 16.957], [3.087, 8.486, 22.516], [0.192, 8.68, 16.786], [3.086, 1.488, 22.51], [3.501, 3.722, 16.305], [8.333, 4.987, 22.514], [4.452, 4.988, 21.042], [10.356, 10.498, 17.421], [8.337, 8.487, 22.517], [8.286, 10.238, 20.56], [7.571, 3.37, 18.65], [5.566, 3.237, 20.757], [3.037, 6.737, 20.559], [5.895, 8.489, 22.568], [0.247, 6.513, 13.376], [0.313, 10.235, 20.755], [10.234, 2.647, 16.682], [4.454, 1.486, 21.04], [7.04, 10.237, 22.146], [5.566, 6.738, 20.754], [1.77, 6.438, 13.83], [10.067, 8.688, 11.541], [0.046, 5.169, 12.63], [4.462, 8.831, 11.739], [3.449, 2.652, 15.033], [9.428, 8.546, 18.871], [0.162, 1.553, 17.805], [5.493, 0.992, 18.182], [2.705, 7.407, 13.133], [5.54, 4.335, 13.854], [7.69, 2.814, 12.042], [6.827, 5.247, 18.857], [9.458, 4.556, 15.229], [7.164, 3.993, 14.31], [2.982, 10.169, 18.053], [2.021, 5.603, 15.151], [3.8, 6.42, 16.882], [6.864, 1.373, 18.692]]}, "run_times": ["melt and quench of 2 cells with the learned potential PET-MAD, 64 runs (162 atoms): 1,854 to 4,591 s each on 4 vCPUs (AMD EPYC, Intel Xeon).", "r²SCAN relaxation, 128 runs (162 atoms): 320 to 6,192 s each on 16 vCPUs (AMD EPYC, Intel Xeon).", "HSE06 single point, 4 runs (162 atoms): 455 to 1,738 s each on 16 vCPUs (AMD EPYC, Intel Xeon)."]}